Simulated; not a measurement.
{"formula": "RaHg2F8", "space_group": "I422", "property": "electric field gradients and quadrupole couplings", "method": {"name": "r²SCAN", "program": "dft", "known_error": "These runs use the DFT code's usual PAW data, as the ground state did."}, "notes": ["The gradients are for atoms at rest. Vzz is the tensor's principal value of largest size. A coupling is the size of eQVzz/h, for the isotope's tabulated quadrupole moment Q (Stone, IAEA, INDC(NDS)-0833, 2021).", "Spin–orbit coupling is left out, which can move the gradients at and beside Hg. In our tests it moved some heavy elements' by next to nothing, and Bi's in Bi₂Se₃ by over half.", "We haven't compared a gradient at Ra and Hg with measurement, so the known error doesn't cover it.", "The gradients are those of the magnetic state, whose order, uneven filling of the orbitals or slight distortion can give a site a gradient or an asymmetry that the structure's symmetry forbids. Where it makes a site's atoms differ, the largest is given. An NQR line leaves out the hyperfine field of that order, which would split it.", "The remaining notes are on the crystal's structure and ground state.", "Nearly all the compounds of Ra from which the hull is built are copies of like elements' compounds, so a missing competing phase is likelier than usual.", "With spin–orbit coupling a gap in r²SCAN is usually too narrow, so it needn't be nearer the real one than the gap without.", "r²SCAN can choose the wrong magnetic order, or give one to a crystal that really has none."], "values": {"sites": {"Ra": {"Vzz_1e21_V_per_m2": -29.8, "asymmetry": 0.0}, "Hg": {"Vzz_1e21_V_per_m2": 23.5, "asymmetry": 0.37, "Vzz_axis": "at right angles to c", "isotope": "201Hg", "quadrupole_coupling_size_MHz": 220, "highest_NQR_line_MHz": 113}, "F": {"Vzz_1e21_V_per_m2": 18.6, "asymmetry": 0.11}}}, "structure": {"cell": {"a": 5.682, "c": 12.913}, "sites": [["Ra", "2a", 0, 0, 0], ["Hg", "4d", 0, 0.5, 0.25], ["F", "16k", 0.1856, 0.3069, 0.8566]], "relaxed_in": "r²SCAN", "starting_structure": "a guess, made by putting other elements into another crystal's structure, with its cell estimated from like compounds, by learned potentials and a fit to DFT's volumes"}, "ground_state": {"method": "r²SCAN", "program": "dft", "energy_above_hull_meV_per_atom": 22, "magnetic_order": "antiferromagnetic"}, "notes_on_the_results": {"notes": ["The remaining notes are on the crystal's structure and ground state.", "At its size, the gap in r²SCAN is typically 20 to 40% too narrow, by our tests, and can be under half the real one."]}, "run_times": {"this_property": ["r²SCAN single point with electric field gradients (22 atoms, 100 k-points, spin-polarised): 26 s on 4 vCPUs (Intel Xeon)."]}}